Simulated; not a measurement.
{"fragment": "NH3", "formula": "H3N", "face": "Pt(111)", "about": "Part of a network of reactions for the thermal atomic layer deposition of Pt on itself. The slab was cut from the crystal at rev-vdW-DF2's lattice (a = 3.954 Å), and is 6.8 Å thick, with its lowest 50% of atoms held. In rev-vdW-DF2's tests of this slab with Cl, CO and an adatom, a finer k-mesh than the energies' moved an energy of adsorption by up to 0.02 eV (1.5%), a wider cell (where the site was the same) by 0.03 eV (1.7%), and more held layers by 0.04 eV (2.7%), where the percentages are of those energies' mean size.", "method": "Plane-wave PAW DFT. rev-vdW-DF2 made the structures and vibrations, from starts that learned potentials proposed, and r²SCAN+rVV10, optB88-vdW and RPBE are single points on those structures. optB88-vdW is close kin to rev-vdW-DF2, so their agreement shows little, and RPBE has no dispersion, so it binds large fragments too weakly. A star marks what is adsorbed. Each fragment is alone in its cell on a clean face, where a film that grows is crowded and rough. Energies are electronic, with no zero-point energy unless they say so. The slab is Pt76, with its lowest 38 atoms held, in a cell of 1.29 nm² by 22.5 Å, with a dipole correction. Its k-mesh is 2×2 shifted for structures and 3×3 shifted for energies, which are extrapolated from a Gaussian smearing of 0.2 eV. Each energy had a search for lower electronic states. rev-vdW-DF2's also tested for a magnet, and the other methods have spin only where it found one. Free molecules and solids were relaxed in rev-vdW-DF2 too, in cells and meshes of their own, and each method has one cutoff for them and the slab. Atoms count as bonded within 1.22 times the sum of their covalent radii plus 0.1 Å, and hollows of different stacking aren't told apart. Wavenumbers are with the slab held still, so by the reduced mass the stretch of a bond to one of its atoms is too low, by up to about half where that atom is much the lighter.", "search": "The learned potential PET-MAD relaxed 32 starts, which were made by docking it at random sites. It then tried 16 changes to the lowest. Another learned potential relaxed 96 more starts. DFT relaxed 1 of the proposed structures.", "known_errors": ["Against 9 binding energies of H, O and small molecules on Ru, Rh and Ir, derived from measurements, the mean absolute error was 0.33 eV (29% of the mean size) in rev-vdW-DF2, 0.49 (43%) in r²SCAN+rVV10, 0.33 (29%) in optB88-vdW and 0.29 (25%) in RPBE. In rev-vdW-DF2, all of them were too strong. RPBE's error is mostly that of NH₃ and two alkanes, which it binds too weakly or not at all. In rev-vdW-DF2, 7 differences between them of over 0.2 eV (0.61 on average) were 25% off, and 100% had the right sign. So rev-vdW-DF2 missed our pass mark (0.2 eV and 25%, with differences under 50% off and 85% right in sign). Trends between faces are barely tested. No measured case had a halogen, a precursor or a large ligand, or was on Mo or a compound.", "A random 75 early fragments were searched again, about three times as hard and from another seed. In rev-vdW-DF2 that found a state over 0.1 eV lower (3% of a mean formation energy) in 6 of them, by at most 0.8 eV. The larger ones among them had had about 50 to 65 starts on PET-MAD, where later ones have 112."], "adsorption_energy_eV": {"reaction": "NH3(g) → NH3*", "rev-vdW-DF2": -1.19, "r²SCAN+rVV10": -1.36, "optB88-vdW": -1.17, "RPBE": -0.62, "range": "0.74 eV, 68% of their mean size (0.19 eV without RPBE)", "signs": "agree"}, "desorption": {"about": "Whole, by detailed balance with an ideal gas, assuming that every collision sticks with no barrier, on 15 sites a nm². It may react sooner. The adsorbate's atoms vibrate harmonically on a rigid slab, with imaginary modes and those under 50 cm⁻¹ raised to that, which understates the entropy of what is loosely bound.", "°C": [200, 300, 400], "rev-vdW-DF2_zero_point_change_on_adsorbing_eV": 0.12, "free_energy_of_adsorption_at_10_Pa_eV": {"rev-vdW-DF2": [-0.05, 0.17, 0.39], "r²SCAN+rVV10": [-0.22, 0.0, 0.22], "optB88-vdW": [-0.02, 0.2, 0.41], "RPBE": [0.53, 0.75, 0.96]}, "log10_rate_constant_per_s": {"rev-vdW-DF2": [3.8, 5.8, 7.1], "r²SCAN+rVV10": [2.0, 4.3, 5.8], "optB88-vdW": [4.1, 6.0, 7.3], "RPBE": [9.9, 10.8, 11.4], "range": [7.9, 6.5, 5.6], "range_without_RPBE": [2.1, 1.7, 1.5]}}, "in_rev-vdW-DF2": {"bonded": "N to 1 Pt", "bonds_to_the_slab_Å": {"N1–Pt(s)": [2.12]}, "own_bonds_Å": {"N1–H2": 1.02, "N1–H3": 1.02, "N1–H4": 1.02}, "bader_charge_e": 0.27, "bader_charges_e": {"N1": -0.95, "H2": 0.41, "H3": 0.41, "H4": 0.41}, "work_function_eV": {"clean": 5.95, "with_it": 5.05}, "d_band_centre_of_the_bonded_atoms_when_clean_eV": -2.18, "largest_move_of_a_slab_atom_Å": 0.09, "wavenumbers_cm-1": "46 111 114 374 689 689 1168 1576 1576 3322 3440 3440", "structure_Å": "N1 0.00 0.00 2.21; H2 0.95 0.17 2.55; H3 -0.33 -0.91 2.55; H4 -0.62 0.74 2.55; Pt(s) 0.00 0.00 0.09"}, "run_times": ["a search for a fragment's poses with the learned potential PET-MAD (80 atoms): 92 s on 16 vCPUs (AMD EPYC).", "relaxations with a learned potential, and not DFT (80 atoms): 7 s on one shared H100.", "rev-vdW-DF2 relaxation of a slab, 2 runs (76 to 80 atoms): 85 to 146 s each on 16 vCPUs (AMD EPYC, Intel Xeon).", "rev-vdW-DF2 single point on a slab, with a search for lower electronic states, 3 runs (76 to 80 atoms): 46 to 487 s each on 16 vCPUs (AMD EPYC, Intel Xeon).", "r²SCAN+rVV10 single point on a slab, with a search for lower electronic states, 2 runs (76 to 80 atoms): 208 to 388 s each on 16 vCPUs (AMD EPYC).", "optB88-vdW single point on a slab, with a search for lower electronic states, 2 runs (76 to 80 atoms): 71 to 137 s each on 16 vCPUs (AMD EPYC, Intel Xeon).", "RPBE single point on a slab, with a search for lower electronic states, 2 runs (76 to 80 atoms): 53 to 78 s each on 16 vCPUs (AMD EPYC).", "rev-vdW-DF2 force constants of an adsorbate by finite differences in the DFT code (80 atoms): 1,525 s on 16 vCPUs (Intel Xeon)."]}